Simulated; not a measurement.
{"formula": "C6H6N4S2", "space_group": "P2_1/c", "property": "relaxed structure and formation energy", "method": {"name": "r²SCAN+rVV10", "program": "dft", "known_error": "On molecular and organic crystals with hydrogen in our tests, none with a Hubbard U, it put 14 formation energies 0.1 eV per atom below their measured enthalpies, and made volumes 5% too small, on average. Its competing phases and elements may have used any of our builds. Put on one zero, their energies agreed within 0.13 meV per atom in nine of ten, but about one magnetic run in fifty ended in another state."}, "notes": ["The hull is built from a list of measured and predicted phases of these elements, in the same method. Most of those were relaxed by a learned potential and then loosely by DFT, which in a few left the potential's cell as it was.", "The formation energy leaves out zero-point energy, which matters with so much hydrogen, and in our tests those of compounds rich in N–H bonds lay 0.06 to 0.19 eV per atom below their measured enthalpies.", "The cohesive energy is relative to free atoms, and not to free molecules.", "An organic compound can lie far above the hull and still keep, since its bonds change only over high barriers.", "The groups are judged by their atoms' distances, and leave out bonds to metals.", "A label such as C1 counts that element's sites, in the structure's order.", "The formation energy is relative to graphite, H₂ molecules, N₂ molecules and orthorhombic S₈.", "In a crystal of molecules, the gap in r²SCAN+rVV10 was typically 35 to 45% narrower than by G₀W₀ in our tests."], "structure": {"cell": {"a": 5.102, "b": 11.245, "c": 8.08, "beta": 126.35}, "sites": [["C", "4e", 0.0394, 0.0069, 0.2843], ["C", "4e", 0.0604, 0.5307, 0.0953], ["C", "4e", 0.3455, 0.6701, 0.3301], ["H", "4e", 0.2133, 0.5581, 0.808], ["H", "4e", 0.3247, 0.204, 0.6134], ["H", "4e", 0.47, 0.1922, 0.4659], ["N", "4e", 0.281, 0.6233, 0.1609], ["N", "4e", 0.4453, 0.2404, 0.5624], ["S", "4e", 0.1425, 0.6034, 0.4204]], "relaxed_in": "r²SCAN+rVV10", "before_relaxation": {"source": "a measured one from the Crystallography Open Database", "space_group": "P2_1/c", "cell": {"a": 5.151, "b": 11.468, "c": 8.143, "beta": 126.48}, "sites": [["C", "4e", 0.0425, 0.0087, 0.2874], ["C", "4e", 0.0571, 0.531, 0.0944], ["C", "4e", 0.3363, 0.6695, 0.325], ["H", "4e", 0.2019, 0.5477, 0.8164], ["H", "4e", 0.342, 0.2194, 0.6012], ["H", "4e", 0.4714, 0.2015, 0.4813], ["N", "4e", 0.2753, 0.6232, 0.1585], ["N", "4e", 0.4624, 0.2394, 0.5724], ["S", "4e", 0.1375, 0.6045, 0.4157]]}}, "values": {"formation_energy_eV_per_atom": -0.021, "energy_above_hull_meV_per_atom": 170, "cohesive_energy_eV_per_atom": 4.78, "band_gap_eV": 2.89, "gap_is_direct": true, "least_direct_gap_eV": 2.89, "density_g_per_cm3": 1.76, "volume_Å3_per_atom": 10.37, "magnetic_order": "none", "covalent_groups_of_non_metals_per_formula_unit": {"C6H6N4S2": 1}, "dimensions_of_bonding": 0, "is_polar": false, "nearest_neighbours_Å": {"H–N": 1.01, "C–H": 1.08, "C–N": 1.31, "C–C": 1.37, "C–S": 1.72}, "neighbours": {"C1": "1 H at 1.08 Å, 1 C at 1.37 Å and 1 S at 1.72 Å (C–C–S 110°)", "C2": "2 C at 1.37 and 1.45 Å and 1 N at 1.39 Å", "C3": "2 N at 1.31 and 1.34 Å (126° apart) and 1 S at 1.75 Å", "H1": "1 C at 1.08 Å", "H2": "1 N at 1.01 Å, facing 1 N at 2.68 Å (N–H···N 119°)", "H3": "1 N at 1.02 Å, facing 1 N at 2.19 Å (N–H···N 156°)", "N1": "2 C at 1.31 and 1.39 Å (110° apart)", "N2": "2 H at 1.01 and 1.02 Å (119° apart) and 1 C at 1.34 Å", "S": "2 C at 1.72 and 1.75 Å (89° apart)"}, "lowest_mixture_of_other_formulas": [{"formula": "C3H6N6", "space_group": "P2_1/c", "share_of_atoms": 0.389, "formation_energy_eV_per_atom": -0.23}, {"formula": "(NH4)2S5", "space_group": "P2_1/c", "share_of_atoms": 0.333, "formation_energy_eV_per_atom": -0.3, "structure_is_from": "the Materials Project"}, {"formula": "C", "share_of_atoms": 0.256}, {"formula": "N2", "space_group": "P4_2/mnm", "share_of_atoms": 0.022, "formation_energy_eV_per_atom": -0.047, "structure_is_from": "the Materials Project"}], "energy_above_that_mixture_meV_per_atom": 170}, "measured": ["The calculation began from the structure of COD 2201928 (doi:10.1107/S1600536803002940).", "Measured: volume 10.74 Å³/atom (150 K, diffraction)."], "notes_on_the_results": {"notes": ["DFT reaches this structure both by itself and after a learned potential has taken the relaxation's first steps. No distortion of lower symmetry was looked for, except any that an order of spins or orbitals brings, so the crystal may be unstable against one.", "The strongest bonds, judged by their lengths, form separate C₆H₆N₄S₂ groups, and the shortest contact between those is H–H at 2.17 Å. Between atoms other than H it is N–N at 3.15 Å.", "Learned potentials relaxed some other structures of this formula and put them higher, and DFT didn't calculate them. The nearest is in space group C2/c, and is estimated to lie about 65 meV per atom higher.", "The relaxed crystal is itself among the listed phases, and the Materials Project or the COD lists a sample in its space group.", "No moments survive from a start with parallel spins.", "The band gap is direct, at a point near k = (0.36, 0.03, −0.45). Here k is in the reciprocal axes of the conventional cell."]}, "run_times": {"relaxation_and_ground_state": ["The learned potential PET-MAD, first guess at the structure, which DFT may not use (36 atoms): 43 s on 4 vCPUs (AMD EPYC).", "r²SCAN+rVV10 single point, 2 runs (36 atoms, 24 k-points, spin-polarised): 7 to 9 s each on 16 vCPUs (AMD EPYC).", "r²SCAN+rVV10 relaxation, 5 runs (36 atoms): from 7 s (24 k-points, 2 steps) to 28 s (24 k-points, 20 steps) on 16 vCPUs (AMD EPYC), summing to 78 s.", "r²SCAN+rVV10 single point with band energies, 3 runs (36 atoms, 24 k-points): from 9 s (bands at 40 k-points) to 12 s (bands at 77 k-points) on 16 vCPUs (AMD EPYC), summing to 32 s.", "Together these used 36 vCPU-minutes."]}}